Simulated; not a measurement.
{"formula": "V4OF11", "space_group": "P1", "property": "relaxed structure and formation energy", "method": {"name": "r²SCAN+U (U = 1 eV on V)", "program": "dft", "known_error": "On oxides and halides with a U in our tests, it missed measured formation enthalpies by 0.03 eV per atom and volumes by 1% on average. Its competing phases and elements may have used any of our builds. Put on one zero, their energies agreed within 0.13 meV per atom in nine of ten, but about one magnetic run in fifty ended in another state."}, "notes": ["The hull is built from a list of measured and predicted phases of these elements, in the same method. Most of those were relaxed by a learned potential and then loosely by DFT, which in a few left the potential's cell as it was.", "The energies of the metals with a U, and of O₂, F₂ and Cl₂, each have a shift that is fitted to measured formation enthalpies.", "In our tests on fluorides of Cr and Co, the method favoured the metal's higher valence by about 0.2 eV per metal atom, which bears on the energy above the hull.", "A label such as V1 counts that element's sites, in the structure's order.", "The formation energy is relative to V's fitted energy, O₂'s fitted energy and F₂'s fitted energy.", "In our tests on five chlorides and bromides, the gap in r²SCAN with a U was up to 1.5 eV too narrow. We have tested no fluoride, whose gap may be several eV too narrow.", "r²SCAN+U can choose the wrong magnetic order, or give one to a crystal that really has none."], "caution": "Some of these results are doubtful; see the notes after them.", "values": {"formation_energy_eV_per_atom": -3.117, "energy_above_hull_meV_per_atom": 0, "band_gap_eV": 1.37, "density_g_per_cm3": 3.54, "volume_Å3_per_atom": 12.56, "magnetic_order": "ferromagnetic", "kind_of_order_is_decided_in_this_method": true, "net_moment_μB_per_formula_unit": 7.0, "dimensions_of_bonding": 3, "is_polar": true, "nearest_neighbours_Å": {"V–O": 1.64, "V–F": 1.9}, "neighbours": {"V1": "1 O at 1.64 Å and 5 F at 1.91 to 2.03 Å [VOF₅ octahedron, uneven bonds, angles 82 to 100°]", "V2": "5 F at 1.90 to 2.00 Å and 1 O at 1.93 Å [VF₅O octahedron]", "V3 and V4": "6 F at 1.90 to 1.99 Å [VF₆ octahedron]", "O": "2 V at 1.64 and 1.93 Å (155° apart)", "F1, F2, F3, F4, F5, F6, F7, F8, F9, F10 and F11": "2 V at 1.90 to 2.03 Å (140 to 152° apart)"}, "shortest_distances_of_other_pairs_Å": {"V–V": 3.48}, "lowest_mixture_of_other_formulas": [{"formula": "VF3", "space_group": "R-3c", "share_of_atoms": 0.5, "formation_energy_eV_per_atom": -3.192}, {"formula": "V2OF5", "space_group": "C2", "share_of_atoms": 0.5, "formation_energy_eV_per_atom": -3.04, "structure_is_from": "the Materials Project"}], "energy_above_that_mixture_meV_per_atom": -1}, "structure": {"cell": {"a": 5.091, "b": 5.315, "c": 8.866, "alpha": 73.92, "beta": 90.13, "gamma": 61.97}, "sites": [["V", "1a", 0, 0, 0], ["V", "1a", 0.2309, 0.4731, 0.7569], ["V", "1a", 0.4855, 0.9817, 0.499], ["V", "1a", 0.739, 0.4852, 0.2492], ["O", "1a", 0.1377, 0.2233, 0.9256], ["F", "1a", 0.1796, 0.2208, 0.3182], ["F", "1a", 0.2154, 0.7208, 0.8818], ["F", "1a", 0.2434, 0.2377, 0.6271], ["F", "1a", 0.2955, 0.7344, 0.1842], ["F", "1a", 0.3201, 0.724, 0.5735], ["F", "1a", 0.6537, 0.2205, 0.8275], ["F", "1a", 0.6703, 0.2296, 0.4288], ["F", "1a", 0.7368, 0.7207, 0.376], ["F", "1a", 0.7437, 0.2311, 0.128], ["F", "1a", 0.8066, 0.7365, 0.0716], ["F", "1a", 0.8075, 0.7402, 0.6792]], "relaxed_in": "r²SCAN+U (U = 1 eV on V)", "before_relaxation": {"source": "a calculated one from the Materials Project", "space_group": "P1", "cell": {"a": 5.031, "b": 5.32, "c": 8.82, "alpha": 73.82, "beta": 89.54, "gamma": 61.86}, "sites": [["V", "1a", 0, 0, 0], ["V", "1a", 0.2322, 0.472, 0.7609], ["V", "1a", 0.4862, 0.983, 0.5024], ["V", "1a", 0.7382, 0.4867, 0.2502], ["O", "1a", 0.1486, 0.2256, 0.9239], ["F", "1a", 0.1688, 0.2335, 0.314], ["F", "1a", 0.2299, 0.7195, 0.8818], ["F", "1a", 0.247, 0.2407, 0.6231], ["F", "1a", 0.3007, 0.7352, 0.1887], ["F", "1a", 0.302, 0.737, 0.5729], ["F", "1a", 0.6621, 0.2257, 0.8207], ["F", "1a", 0.6725, 0.2305, 0.437], ["F", "1a", 0.7287, 0.7317, 0.3803], ["F", "1a", 0.7409, 0.2323, 0.1293], ["F", "1a", 0.8058, 0.7441, 0.0684], ["F", "1a", 0.8072, 0.7306, 0.6893]]}}, "notes_on_the_results": {"notes": ["DFT reaches this structure both by itself and after a learned potential has taken the relaxation's first steps. No distortion of lower symmetry was looked for, except any that an order of spins or orbitals brings, so the crystal may be unstable against one.", "Through their 1 O and 5 F, V1 and V2 each share corners with 6 V (V–O/F–V 140 to 155°). Through their 6 F, V3 and V4 each share corners with 6 V (V–F–V 140 to 149°).", "Another structure of this formula, one from the Materials Project in space group C2, is level with the crystal, and has nearly the same volume.", "Occupations of the d shells' natural orbitals, out of 1 for each spin, with U = 1 eV on V: V1, majority 0.98, 0.37 × 2, 0.30, 0.19 and minority 0.28, 0.18, 0.17 × 2, 0.07; V2, majority 0.94 × 2, 0.22, 0.20, 0.14 and minority 0.19, 0.18, 0.09, 0.07 × 2; V3, majority 0.98 × 2, 0.22, 0.17, 0.14 and minority 0.18, 0.16, 0.09, 0.07, 0.06; V4, majority 0.98 × 2, 0.22, 0.17, 0.14 and minority 0.18, 0.16, 0.09, 0.07, 0.06.", "The electrons with a U may settle in several states, and this is the lowest that a search found in this cell.", "Whether the band gap is direct is left open, since the calculated cell is nearly 2 copies of a smaller one, whose bands it folds together."]}, "run_times": {"relaxation_and_ground_state": ["The learned potential PET-OMat, first guess at the structure, which DFT may not use (16 atoms): 13 s on 4 vCPUs (AMD EPYC).", "r²SCAN+U single point, 36 runs (spin-polarised): from 11 s (32 atoms, 16 k-points, light settings) to 2.5 min (32 atoms, 112 k-points) on 16 vCPUs (AMD EPYC), summing to 17 min.", "r²SCAN+U single point, 11 runs (16 atoms, 32 k-points, light settings): from 11 s to 84 s (spin-polarised) on 4 vCPUs, summing to 7.3 min.", "r²SCAN+U search for the lowest filling of the orbitals, 3 runs (16 atoms, spin-polarised, light settings): from 34 s (18 k-points) to 7.8 min (12 k-points) on 4 vCPUs, summing to 12 min.", "r²SCAN+U relaxation, 5 runs (spin-polarised): from 21 s (16 atoms, 32 k-points, 6 steps) to 87 s (16 atoms, 60 k-points, 15 steps) on 16 vCPUs (AMD EPYC), summing to 4.4 min.", "r²SCAN+U single point with band energies, 3 runs (16 atoms, 224 k-points, spin-polarised): from 38 s (bands at 15 k-points) to 46 s (bands at 133 k-points) on 16 vCPUs (AMD EPYC), summing to 2.1 min.", "Together these used 7.6 vCPU-hours."]}}